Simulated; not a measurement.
{"formula": "Ru2Rh4Pd", "space_group": "R-3m", "property": "plasma frequency and Fermi velocity", "method": {"name": "r²SCAN", "program": "The DFT code and BoltzTraP2 26.3.1", "known_error": "In our tests on 28 metals, its plasma frequencies missed the measured ones by 13% in the median and were mostly too high, most of all in the magnets Fe and FeSn, at 1.7 and 2.6 times the measured."}, "notes": ["BoltzTraP2 interpolated the bands from 4296 irreducible k-points. The sums over the Fermi surface are at 300 K, without spin–orbit coupling. The plasma frequency is Drude's, unscreened. All electrons are taken to have one mean free path λ, which isn't calculated. Correlations that make electrons heavier are left out."], "structure": {"cell": {"a": 2.691, "c": 46.276}, "sites": [["Ru", "6c", 0, 0, 0.4289], ["Rh", "6c", 0, 0, 0.1422], ["Rh", "6c", 0, 0, 0.2836], ["Pd", "3a", 0, 0, 0]], "relaxed_in": "r²SCAN", "starting_structure": "a calculated one from the Alexandria database"}, "values": {"plasma_frequency_eV": 7.69, "rms_fermi_velocity_1e5_m_per_s": 5.58, "resistivity_times_mean_free_path_1e-16_ohm_m2": 4.88, "lowest_plasma_frequency_eV": 6.0, "highest_plasma_frequency_eV": 8.41, "resistivity_times_mean_free_path_along_best_axis_1e-16_ohm_m2": 4.05, "resistivity_times_mean_free_path_along_worst_axis_1e-16_ohm_m2": 8.25}, "ground_state": {"method": "r²SCAN", "program": "dft", "energy_above_hull_meV_per_atom": 28, "magnetic_order": "none"}, "notes_on_the_results": {"notes": ["The plasma frequency is 8.41 eV in the ab plane and 6.00 along c, with a root mean square of 7.69. On their own k-mesh, these sums have 1.00 states per eV and atom at the Fermi level.", "The resistivity times λ is 4.05 × 10⁻¹⁶ Ω m² in the ab plane and 8.25 along c, with a harmonic mean of 4.88."]}, "run_times": {"this_property": ["r²SCAN single point with band energies, 2 runs (7 atoms, 512 k-points): 18 s (bands at 80 k-points) and 27 s (bands at 256 k-points) on 4 vCPUs (AMD EPYC).", "r²SCAN single point with band energies, 11 runs (7 atoms, 512 k-points): from 10 s (bands at 564 k-points) to 16 s (bands at 1,074 k-points) on 16 vCPUs (AMD EPYC), summing to 2.3 min.", "BoltzTraP2, band interpolation and Boltzmann transport, 4 runs (7 atoms, 15 bands): from 9 s (80 irreducible k-points) to 24 s (1,500 irreducible k-points) on 4 vCPUs (AMD EPYC), summing to 57 s.", "BoltzTraP2, band interpolation and Boltzmann transport (7 atoms, 15 bands, 4,296 irreducible k-points): 92 s on 32 vCPUs (AMD EPYC).", "Together these used 93 vCPU-minutes."]}}